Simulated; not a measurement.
{"formula": "Rb2Ag2NpSe4", "space_group": "C2/m", "property": "a calculation that gave no result", "of": {"calculation": "harmonic phonons", "settings": {"functional": "r2SCAN", "listed": true}}, "method": {"name": "harmonic phonons, for the crystal as relaxed in r²SCAN+rVV10", "program": "dft"}, "notes": ["The remaining notes are on the crystal's structure and ground state.", "A partly filled 5f shell has several states in r²SCAN, and a calculation can end in one that is up to 0.1 eV per atom above the lowest, with another gap and another ranking of the magnetic orders.", "The ground state's moments on neptunium are the spins alone, without the orbital moments that spin–orbit coupling brings. The real moments on neptunium, and their order, may be quite different, or they may vanish.", "r²SCAN puts the filled 5f levels of neptunium too high and the empty ones too low, so the real gap may be much wider than r²SCAN's.", "r²SCAN+rVV10 can choose the wrong magnetic order, or give one to a crystal that really has none."], "structure": {"cell": {"a": 15.424, "b": 4.244, "c": 8.103, "beta": 109.83}, "sites": [["Rb", "4i", 0.1344, 0, 0.5702], ["Ag", "4i", 0.3176, 0, 0.0171], ["Np", "2a", 0, 0, 0], ["Se", "4i", 0.1919, 0, 0.192], ["Se", "4i", 0.4888, 0, 0.2341]], "relaxed_in": "r²SCAN+rVV10", "starting_structure": "a calculated one from the Alexandria database"}, "ground_state": {"method": "r²SCAN+rVV10", "program": "dft", "energy_above_hull_meV_per_atom": 0, "magnetic_order": "antiferromagnetic"}, "notes_on_the_results": {"notes": ["It was stopped before it finished."]}, "run_times": {"this_calculation": ["r²SCAN+rVV10 single point, 39 runs (spin-polarised): from 13 min (18 atoms, 144 k-points) to 86 min (36 atoms, 72 k-points) on 32 vCPUs, summing to 26 h.", "r²SCAN+rVV10 single point, 68 runs (spin-polarised): from 10 min (18 atoms, 144 k-points) to 3.6 h (36 atoms, 72 k-points) on 16 vCPUs, summing to 64 h.", "r²SCAN+rVV10 single point, with its SCF unconverged, 88 runs (spin-polarised): from 15 min (18 atoms, 144 k-points) to 3.4 h (36 atoms, 72 k-points) on 16 vCPUs, summing to 113 h.", "PBEsol+U single point, with its SCF unconverged (18 atoms, 3×3×3 k-mesh, spin-polarised): 1.8 min on 4 vCPUs (AMD EPYC).", "PBEsol+U single point (18 atoms, 3×3×3 k-mesh, spin-polarised): 5.3 min on 16 vCPUs (Intel Xeon).", "PBEsol+U search for the lowest filling of the orbitals (18 atoms, 8 k-points, spin-polarised, light settings): 16 min on 4 vCPUs (Intel Xeon).", "Together these used 3687 vCPU-hours."]}}